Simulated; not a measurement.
{"formula": "Ta4BTe4", "space_group": "Pbam", "property": "relaxed structure and formation energy", "method": {"name": "r²SCAN+rVV10", "program": "our DFT code", "known_error": "On crystals of molecules or chains in our tests, it missed measured formation enthalpies by 0.07 eV per atom and volumes by 3% on average. Its competing phases and elements may have used any of our builds. Put on one zero, their energies agreed within 0.13 meV per atom in nine of ten, but about one magnetic run in fifty ended in another state."}, "notes": ["A learned potential took the relaxation's first steps, and DFT finished it. No distortion of lower symmetry was looked for, except any that an order of spins or orbitals brings, so the crystal may be unstable against one.", "The values with spin–orbit coupling rest on a further run, with no atom moved. All the others leave it out. In our tests on six compounds, our DFT code and VASP differed by 0.01 eV per atom on average in the coupling's effect on the formation energy.", "The hull is built from a list of measured and predicted phases of these elements, in the same method. Most of those were relaxed by a learned potential and then loosely by DFT, which in a few left the potential's cell as it was.", "In our tests the cohesive energies of 22 transition metals missed by 0.4 eV per atom on average, and a compound carries its elements' errors in proportion.", "The states at the Fermi level are averaged over about 0.1 eV.", "A label such as Ta1 counts that element's sites, in the structure's order.", "The formation energy is relative to bcc Ta, α-rhombohedral B and trigonal Te.", "Our list of phases has no other structure of this formula, so none was compared."], "values": {"formation_energy_eV_per_atom": -0.506, "energy_above_hull_meV_per_atom": 10, "cohesive_energy_eV_per_atom": 6.03, "band_gap_eV": 0.0, "states_at_fermi_level_per_eV_per_atom": 0.45, "unenhanced_sommerfeld_coefficient_mJ_per_K2_per_mol_of_atoms": 1.06, "density_g_per_cm3": 9.28, "volume_Å3_per_atom": 24.75, "magnetic_order": "none", "formation_energy_with_spin_orbit_eV_per_atom": -0.516, "band_gap_with_spin_orbit_eV": 0.0, "states_at_fermi_level_with_spin_orbit_per_eV_per_atom": 0.4, "dimensions_of_bonding": 1, "is_polar": false, "nearest_neighbours_Å": {"B–B": 2.1, "Ta–B": 2.41, "Ta–Te": 2.81}, "neighbours": {"Ta1, Ta2, Ta3 and Ta4": "2 B at 2.41 to 2.48 Å (51 to 63° apart), 4 Te at 2.81 to 2.96 Å and 6 Ta at 2.86 to 3.09 Å", "B": "1 B at 2.10 Å and 8 Ta at 2.41 to 2.48 Å", "Te1 and Te3": "4 Ta at 2.81 to 2.96 Å", "Te2 and Te4": "4 Ta at 2.82 to 2.96 Å"}, "lowest_mixture_of_other_formulas": [{"formula": "Ta2Te3", "space_group": "C2/m", "share_of_atoms": 0.741, "formation_energy_eV_per_atom": -0.417, "structure_is_from": "the Materials Project"}, {"formula": "Ta3B2", "space_group": "P4/mbm", "share_of_atoms": 0.185, "formation_energy_eV_per_atom": -0.756, "structure_is_from": "the Materials Project"}, {"formula": "TaB", "space_group": "Cmcm", "share_of_atoms": 0.074, "formation_energy_eV_per_atom": -0.901, "structure_is_from": "the Materials Project"}], "energy_above_that_mixture_meV_per_atom": 10}, "structure": {"cell": {"a": 10.528, "b": 18.007, "c": 4.7}, "sites": [["Ta", "4g", 0.055, 0.1124, 0], ["Ta", "4g", 0.1943, 0.9699, 0], ["Ta", "4h", 0.102, 0.8954, 0.5], ["Ta", "4h", 0.1815, 0.0602, 0.5], ["B", "4e", 0, 0, 0.2763], ["Te", "4g", 0.1809, 0.8126, 0], ["Te", "4g", 0.1737, 0.6086, 0], ["Te", "4h", 0.0963, 0.2093, 0.5], ["Te", "4h", 0.1417, 0.4411, 0.5]], "relaxed_in": "r²SCAN+rVV10", "before_relaxation": {"source": "a guess, made by putting other elements into another crystal's structure, and relaxing or resizing it with learned potentials", "space_group": "Pbam", "cell": {"a": 10.763, "b": 18.703, "c": 4.724}, "sites": [["Ta", "4g", 0.0595, 0.1083, 0], ["Ta", "4g", 0.189, 0.9658, 0], ["Ta", "4h", 0.0924, 0.8978, 0.5], ["Ta", "4h", 0.1782, 0.0535, 0.5], ["B", "4e", 0, 0, 0.2684], ["Te", "4g", 0.1668, 0.8155, 0], ["Te", "4g", 0.1783, 0.5963, 0], ["Te", "4h", 0.1087, 0.1985, 0.5], ["Te", "4h", 0.1543, 0.4375, 0.5]]}}, "notes_on_the_results": {"notes": ["Through its 4 Te, each Ta shares edges with 4 Ta, and corners with 4 Ta (Ta–Te–Ta 62 to 108°). That count leaves out B.", "The strongest bonds, judged by their lengths, form chains, and the shortest contact between those is Te–Te at 3.66 Å.", "The relaxed crystal is itself among the listed phases, one built by analogy with a form of Ta₄SiTe₄.", "No lower state came from starting with parallel spins."]}, "run_times": {"relaxation_and_ground_state": ["The learned potential PET-MAD, first guess at the structure, which DFT may not use (36 atoms): 16 s on 4 vCPUs (Intel Xeon).", "Our DFT code, r²SCAN+rVV10 single point, 4 runs (36 atoms): from 14 s to 43 s (both of those: 42 k-points, spin-polarised, light settings) on 16 vCPUs, summing to 1.9 min.", "Our DFT code, r²SCAN+rVV10 relaxation, 2 runs (36 atoms): 32 s (42 k-points, 8 steps) and 1.9 min (112 k-points, 4 steps) on 16 vCPUs.", "Our DFT code, r²SCAN+rVV10 single point with band energies (36 atoms, 60 k-points, bands at 84 k-points): 35 s on 16 vCPUs (AMD EPYC).", "Our DFT code, r²SCAN+rVV10 single point with density of states (36 atoms, 30 k-points, 240-point k-mesh for the density of states): 58 s on 16 vCPUs (Intel Xeon).", "Our DFT code, r²SCAN+rVV10+SOC single point with density of states (36 atoms, 30 k-points, 240-point k-mesh for the density of states): 92 s on 16 vCPUs (AMD EPYC).", "Together these used 2.0 vCPU-hours."]}}